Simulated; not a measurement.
{"formula": "Hf6FeSn2", "space_group": "P-62m", "property": "Bader charges", "method": {"name": "r²SCAN, with Bader's analysis of the density", "program": "our DFT code", "known_error": "In our tests on over 100 crystals, our DFT code's and VASP's mean charges of an element differed by 0.01 e in the median, and by about 0.3 e at most, in perchlorates, where our DFT code's match a calculation with all the electrons."}, "notes": ["A Bader charge is not an oxidation state: in a salt it's usually smaller, and in an alloy it also counts how the atoms share the space.", "Our own script averages the atoms' charges, and gives any maximum of the density on a bond between two like atoms of a non-metal or metalloid to those atoms.", "Electrons between the atoms, as in an electride, count as an atom's unless the density has a maximum there.", "The values leave out spin–orbit coupling.", "The remaining notes are on the crystal's structure and ground state.", "r²SCAN can give a metal moments that are too large, or that the real one lacks, and can choose the wrong order."], "caution": "The crystal's structure or ground state is in some doubt; see the notes after the results.", "structure": {"cell": {"a": 7.934, "c": 3.411}, "sites": [["Hf", "3f", 0.3869, 0, 0], ["Hf", "3g", 0.757, 0, 0.5], ["Fe", "1a", 0, 0, 0], ["Sn", "2d", "1/3", "2/3", 0.5]], "relaxed_in": "r²SCAN", "starting_structure": "a calculated one from the Open Quantum Materials Database"}, "values": {"mean_charges_e": {"Hf": 0.91, "Fe": -2.18, "Sn": -1.65}, "mean_basin_volumes_Å3": {"Hf": 18.0, "Fe": 20.9, "Sn": 28.6}}, "ground_state": {"method": "r²SCAN", "program": "our DFT code", "energy_above_hull_meV_per_atom": 0, "magnetic_order": "ferromagnetic", "kind_of_order_is_decided_in_this_method": false}, "notes_on_the_results": {"notes": ["The remaining notes are on the crystal's structure and ground state.", "The magnetic order is undecided, since the lowest states are too close to rank with confidence."]}, "run_times": {"this_property": ["Our DFT code, r²SCAN single point with Bader charges (9 atoms, 720 k-points, spin-polarised): 2.0 min on 16 vCPUs (AMD EPYC)."]}}